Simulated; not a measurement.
{"formula": "Li2Zr2Pt2GaAl", "space_group": "P-4m2", "property": "orbital make-up of the electronic states", "method": {"name": "r²SCAN, with Löwdin's projections of the states", "program": "our DFT code", "known_error": "In our tests on 61 crystals, our DFT code and VASP agreed within 0.05 eV on a centre and 1 point on a share nine times in ten, but another choice of orbitals often changes a share by 10 to 60% of itself, and typically moves a centre by 0.1 eV, or by 0.3 for an early metal's d and 0.7 for a metal's p."}, "notes": ["Our DFT code projects the states on free atoms' orbitals, made orthogonal by Löwdin's method, and our own script averages over energy, so counts and shares are approximate.", "A shell's centre is the mean energy of the middle 80% of its filled states, over all its element's atoms, and its marks are the means around their 10% and 90% points. Its count includes its share of the bonds, so a formally empty shell has one too.", "Energies are from the valence-band top, and states are counted down to −12 eV, or −17 for Zr 4d, Ga 4s, Ga 4p and Al 3p. A shell may have gaps between its marks, so its centre is a mean and needn't be a level. Weight in a distant band can pull a mark far out, and the centre too.", "The shares of the highest filled and the lowest empty state are means over any states that are degenerate with them. Those within 0.3 eV can differ, since a flatter band nearby can outweigh that state.", "The rest of the states lies in shells that aren't named, such as most elements' outer s, or in no orbital, as between the atoms. Most metals' empty p shells aren't projected on, so their neighbours' counts and shares take in part of that weight.", "These states are calculated without spin–orbit coupling, which would split Pt 5d.", "The remaining notes are on the crystal's structure and ground state.", "In an intermetallic compound, boride, carbide or silicide of a transition metal, the gap in r²SCAN can be too wide as well as too narrow."], "structure": {"cell": {"a": 4.469, "c": 6.324}, "sites": [["Li", "2g", 0, 0.5, 0.2463], ["Zr", "1a", 0, 0, 0], ["Zr", "1c", 0.5, 0.5, 0.5], ["Pt", "2g", 0, 0.5, 0.746], ["Ga", "1b", 0.5, 0.5, 0], ["Al", "1d", 0, 0, 0.5]], "relaxed_in": "r²SCAN", "starting_structure": "a calculated one from the Open Quantum Materials Database"}, "values": {"filled_shells": {"Zr 4d": {"electrons_per_atom": 3.2, "centre_eV": -1.94, "lower_mark_eV": -5.0, "upper_mark_eV": -0.2}, "Pt 5d": {"electrons_per_atom": 8.8, "centre_eV": -3.65, "lower_mark_eV": -4.6, "upper_mark_eV": -2.4}, "Ga 4s": {"electrons_per_atom": 1.2, "centre_eV": -6.42, "lower_mark_eV": -7.9, "upper_mark_eV": -2.3}, "Ga 4p": {"electrons_per_atom": 2.8, "centre_eV": -2.19, "lower_mark_eV": -4.9, "upper_mark_eV": -0.2}, "Al 3p": {"electrons_per_atom": 2.7, "centre_eV": -2.17, "lower_mark_eV": -4.8, "upper_mark_eV": -0.2}}, "shares_within_0.3_eV_of_the_valence_band_top_percent": {"Zr 4d": 49, "Al 3p": 17, "Ga 4p": 14, "Pt 5d": 11, "the rest": 8}, "shares_within_0.3_eV_of_the_conduction_band_bottom_percent": {"Zr 4d": 47, "Pt 5d": 25, "Ga 4p": 9, "Al 3p": 9, "the rest": 9}, "shares_of_the_highest_filled_state_percent": {"Zr 4d": 51, "Al 3p": 22, "Pt 5d": 22, "the rest": 6}, "shares_of_the_lowest_empty_state_percent": {"Zr 4d": 43, "Pt 5d": 30, "Ga 4p": 10, "Al 3p": 7, "the rest": 10}}, "ground_state": {"method": "r²SCAN", "program": "our DFT code", "energy_above_hull_meV_per_atom": 0, "magnetic_order": "none"}, "run_times": {"this_property": ["Our DFT code, r²SCAN single point with density of states (8 atoms, 144 k-points, 1,521-point k-mesh for the density of states): 13 s on 16 vCPUs (Intel Xeon)."]}}